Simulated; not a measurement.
{"formula": "Ba4Ga4SnSe12", "space_group": "P-42_1c", "property": "relaxed structure and ground state", "method": {"name": "SCAN", "program": "VASP 6.6.1", "in_general": "The crystal is relaxed with density functional theory in VASP, a plane-wave PAW code, using SCAN, a meta-GGA functional, with spin. DFT starts from a learned potential's guess (PET-MAD or PET-OMat) where that lies near the starting structure, and from the starting structure too where the guess goes far. A few collinear magnetic orders are tried wherever a moment survives, and the relaxation keeps the starting symmetry unless such an order lowers it. All this is at 0 K, for perfectly ordered crystals, without zero-point energy, spin–orbit coupling, a Hubbard U or long-range dispersion forces. VASP gives the energies, forces and stresses, and our own optimiser moves the atoms and the cell, with the stress corrected for the finite cutoff."}, "structure": {"cell": {"a": 13.758, "c": 6.515}, "sites": [["Ba", "8e", 0.0203, 0.3062, 0.4549], ["Ga", "8e", 0.1423, 0.755, 0.9507], ["Sn", "2a", 0, 0, 0], ["Se", "8e", 0.0138, 0.6416, 0.9569], ["Se", "8e", 0.0929, 0.8944, 0.7465], ["Se", "8e", 0.1957, 0.7922, 0.2949]], "relaxed_in": "SCAN", "starting_structure": "a measured one from the Crystallography Open Database", "before_relaxation": {"space_group": "P-42_1c", "cell": {"a": 13.607, "c": 6.509}, "sites": [["Ba", "8e", 0.0213, 0.3015, 0.4539], ["Ga", "8e", 0.1412, 0.7594, 0.9468], ["Sn", "2a", 0, 0, 0], ["Se", "8e", 0.0125, 0.6402, 0.9571], ["Se", "8e", 0.0877, 0.899, 0.7508], ["Se", "8e", 0.1962, 0.793, 0.2931]]}}, "values": {"volume_Å3_per_atom": 29.36, "density_g_per_cm3": 5.1, "formation_energy_eV_per_atom": -1.333, "band_gap_eV": 1.83, "least_direct_gap_eV": 1.83, "magnetic_order": "none"}, "measured": ["Measured at 153 K: a = 13.607 Å and c = 6.509 Å (Yin et al., Dalton Transactions, 2014; COD 7033349). The relaxed volume is 2.3% larger. In the measured cell, the relaxed fractional coordinates put every atom within 0.10 Å of its measured place. One Sn atom's 4 nearest Se in the measured crystal lie at a mean of 2.44 Å, and in the relaxed one the same atoms lie at a mean of 2.54 Å. Either the calculation or the measurement may be at fault, since published coordinates are often much less sure than the cell."], "notes_on_the_results": {"notes": ["Relaxed Ba₄Ga₄SnSe₁₂: space group P-42_1c, 42 atoms in the primitive cell, 29.36 Å³ per atom, 5.10 g/cm³", "Neighbours: Ba has 9 Se (8 at 3.31 to 3.69 and 1 at 4.24 Å) and 3 Ga (1 at 3.85, 1 at 4.02 and 1 at 4.06 Å) [1 more Se at 4.84 Å]. Ga has 4 Se at 2.36 to 2.44 Å [GaSe₄ tetrahedron, angles 102 to 115°]. Sn has 4 Se at 2.54 Å [SnSe₄ tetrahedron, angles 99 to 115°]. Se1 has 1 Ga at 2.36 Å and 4 Ba at 3.31 to 3.38 Å. Se2 has 1 Ga at 2.43 Å, 1 Sn at 2.54 Å (Ga–Se–Sn 104°) and 2 Ba at 3.42 and 3.69 Å. Se3 has 2 Ga at 2.41 and 2.44 Å (108° apart) and 3 Ba (1 at 3.41, 1 at 3.43 and 1 at 4.24 Å). The shortest Ga–Sn distance is 3.91 Å and Ga–Ga 3.93 Å.", "Formation energy: −1.333 eV per atom, from bcc Ba (space group Im-3m), α-Ga (space group Cmce), grey Sn (space group Fd-3m) and trigonal Se (space group P3_121).", "Magnetism: no moments survive from a start with parallel spins.", "Band gap (SCAN): 1.83 eV, direct, at Γ."]}, "run_times": {"this_calculation": ["The learned potential PET-MAD, first guess at the structure, which DFT may not use (42 atoms): 18 s on 4 vCPUs (AMD EPYC).", "VASP, SCAN single point, 2 runs (42 atoms): 42 min (24 k-points) and 2.2 h (4 k-points, spin-polarised, light settings) on 16 vCPUs (AMD EPYC).", "The learned potential PET-OMat, finite-difference Hessian to precondition DFT's relaxation (42 atoms): 11 s on 4 vCPUs (Intel Xeon).", "VASP, SCAN relaxation (42 atoms, 4 k-points, 3 steps): 53 min on 16 vCPUs (AMD EPYC).", "VASP, SCAN single point with band energies (42 atoms, 8 k-points, bands at 51 k-points): 97 min on 16 vCPUs (AMD EPYC).", "Together these used 86 vCPU-hours."]}}